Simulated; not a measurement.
{"formula": "ZrAu6Zn5", "space_group": "Cmmm", "property": "electric field gradients and quadrupole couplings", "method": {"name": "r²SCAN", "program": "dft", "known_error": "These runs use's own PAW data, which differ from the ground state's."}, "notes": ["The gradients are for atoms at rest. Vzz is the tensor's principal value of largest size. A coupling is the size of eQVzz/h, for the isotope's tabulated quadrupole moment Q (Stone, IAEA, INDC(NDS)-0833, 2021). A site's number counts its element's sites in the structure's order.", "Spin–orbit coupling is left out, which can move the gradients at and beside Au. In our tests it moved some heavy elements' by next to nothing, and Bi's in Bi₂Se₃ by over half."], "caution": "Some of these results are doubtful; see the notes after them.", "structure": {"cell": {"a": 4.535, "b": 13.521, "c": 6.449}, "sites": [["Zr", "2a", 0, 0, 0], ["Au", "4l", 0, 0.5, 0.2663], ["Au", "8n", 0, 0.1738, 0.2538], ["Zn", "2d", 0, 0, 0.5], ["Zn", "4i", 0, 0.3385, 0], ["Zn", "4j", 0, 0.3365, 0.5]], "relaxed_in": "r²SCAN", "starting_structure": "a calculated one from the Alexandria database"}, "values": {"sites": {"Zr": {"Vzz_1e21_V_per_m2": -2.21, "asymmetry": 0.34, "isotope": "91Zr", "quadrupole_coupling_size_MHz": 9.4, "highest_NQR_line_MHz": 2.76}, "Au1": {"Vzz_1e21_V_per_m2": 5.97, "asymmetry": 0.58, "Vzz_axis": "along b", "isotope": "197Au", "quadrupole_coupling_size_MHz": 79.0, "highest_NQR_line_MHz": 41.7}, "Au2": {"Vzz_1e21_V_per_m2": 2.48, "asymmetry": 0.36, "Vzz_axis": "at 66° to its shortest bond (to Zn)", "isotope": "197Au", "quadrupole_coupling_size_MHz": 32.8, "highest_NQR_line_MHz": 16.7}, "Zn1": {"Vzz_1e21_V_per_m2": -3.31, "asymmetry": 0.92, "isotope": "67Zn", "quadrupole_coupling_size_MHz": 9.76, "highest_NQR_line_MHz": 2.62}, "Zn2": {"Vzz_1e21_V_per_m2": 1.11, "asymmetry": 0.09, "isotope": "67Zn", "quadrupole_coupling_size_MHz": 3.29, "highest_NQR_line_MHz": 0.985}, "Zn3": {"Vzz_1e21_V_per_m2": -1.58, "asymmetry": 0.14, "isotope": "67Zn", "quadrupole_coupling_size_MHz": 4.67, "highest_NQR_line_MHz": 1.39}}}, "ground_state": {"method": "r²SCAN", "program": "dft", "energy_above_hull_meV_per_atom": 44, "magnetic_order": "none"}, "notes_on_the_results": {"notes": ["At Au1, a coarser mesh of k-points changes the gradient by 10%.", "At Au2, a coarser mesh of k-points changes the gradient by 16%.", "By Löwdin's projections in the DFT code, Au1's d orbitals hold 9.69 electrons, and dxy + dx²−y² − (dxz + dyz)/2 − dz² is −0.04, with z along the axis of Vzz; Au2's d orbitals hold 9.75 electrons, and dxy + dx²−y² − (dxz + dyz)/2 − dz² is −0.01, with z along the axis of Vzz. These counts move charge from anions to cations, so they compare only between sites with like neighbours, and to about 0.03 electron. A positive imbalance makes Vzz more positive, but uneven p orbitals, which aren't counted, often outweigh it.", "The gradient at Au1 and Au2 is less sure than the known error says. Those of linear gold(I) were 11 to 38% too small, and those of square-planar gold(III) up to 1.9 mm/s off, most of all where the measured one is near zero.", "At Zr, Zn1, Zn2 and Zn3, a coarser mesh of k-points may change the gradient by up to a quarter, or by 0.04 × 10²¹ V/m² where it is small.", "Where the asymmetry is near 1, Vzz's sign and axis say little.", "The remaining notes are on the crystal's structure and ground state.", "The crystal's relaxation began in space group P2/m with 12 atoms in the primitive cell, and ended within 0.03 Å of the higher symmetry of space group Cmmm."]}, "run_times": {"this_property": ["r²SCAN single point with electric field gradients (12 atoms, 960 k-points): 84 s on 4 vCPUs (Intel Xeon).", "r²SCAN single point with electric field gradients on a coarser k-mesh as a check (12 atoms, 432 k-points): 66 s on 4 vCPUs (Intel Xeon).", "r²SCAN single point (12 atoms, 432 k-points): 65 s on 4 vCPUs (AMD EPYC).", "Together these used 14 vCPU-minutes."]}}